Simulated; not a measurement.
{"formula": "ScIr", "space_group": "Pm-3m", "property": "relaxed structure and ground state", "method": {"name": "SCAN", "program": "VASP 6.6.1", "in_general": "The crystal is relaxed with density functional theory in VASP, a plane-wave PAW code, using SCAN, a meta-GGA functional, with spin. DFT starts from a learned potential's guess (PET-MAD or PET-OMat) where that lies near the starting structure, and from the starting structure too where the guess goes far. A few collinear magnetic orders are tried wherever a moment survives, and the relaxation keeps the starting symmetry unless such an order lowers it. All this is at 0 K, for perfectly ordered crystals, without zero-point energy, spin–orbit coupling, a Hubbard U or long-range dispersion forces. VASP gives the energies, forces and stresses, and our own optimiser moves the atoms and the cell, with the stress corrected for the finite cutoff."}, "values": {"volume_Å3_per_atom": 16.32, "density_g_per_cm3": 12.06, "formation_energy_eV_per_atom": -1.234, "band_gap_eV": 0.0, "magnetic_order": "none"}, "structure": {"cell": {"a": 3.196}, "sites": [["Sc", "1a", 0, 0, 0], ["Ir", "1b", 0.5, 0.5, 0.5]], "relaxed_in": "SCAN", "starting_structure": "a measured one from the Crystallography Open Database", "before_relaxation": {"space_group": "Pm-3m", "cell": {"a": 3.206}, "sites": [["Sc", "1a", 0, 0, 0], ["Ir", "1b", 0.5, 0.5, 0.5]]}}, "measured": ["Measured at an unlisted temperature: a = 3.206 Å (Transactions of the Metallurgical Society of AIME 224, 1082, 1962; COD 1537629). The relaxed volume is 0.9% smaller."], "notes_on_the_results": {"notes": ["Relaxed ScIr: space group Pm-3m, 2 atoms in the primitive cell, 16.32 Å³ per atom, 12.06 g/cm³", "Neighbours: Sc has 8 Ir at 2.77 Å and 6 Sc at 3.20 Å. Ir has 8 Sc at 2.77 Å and 6 Ir at 3.20 Å.", "Formation energy: −1.234 eV per atom, from hcp Sc (space group P6_3/mmc, ferromagnetic in SCAN, unlike the real metal) and fcc Ir (space group Fm-3m).", "Magnetism: no moments. No lower state came from starting with parallel spins.", "Band gap (SCAN): none, as the valence and conduction bands overlap, by at least 0.49 eV. The density of states at the Fermi level, averaged over about 0.1 eV, is 0.17 per eV per atom."]}, "run_times": {"this_calculation": ["VASP, SCAN single point, 3 runs (2 atoms, light settings): from 21 s (128 k-points, spin-polarised) to 34 s (1,372 k-points, spin-polarised) on 4 vCPUs (Intel Xeon), summing to 76 s.", "The learned potential PET-OMat, finite-difference Hessian to precondition DFT's relaxation, 2 runs (2 atoms): 4 to 9 s each on 4 vCPUs (AMD EPYC).", "VASP, SCAN relaxation, 2 runs (2 atoms, 3 steps): 95 s (1,372 k-points) and 1.8 min (3,456 k-points) on 4 vCPUs (Intel Xeon).", "VASP, SCAN single point with band energies (2 atoms, 1,372 k-points, bands at 526 k-points): 2.3 min on 4 vCPUs (Intel Xeon).", "Together these used 29 vCPU-minutes."]}}